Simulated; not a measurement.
{"reaction": "[Cr(H₂O)₆]³⁺ + SO₄²⁻ ⇌ [Cr(SO₄)(H₂O)₅]⁺ + H₂O", "what": "Binding of SO₄²⁻, to give Cr(III) with 1 × sulfate, at a net charge of +1", "ligand": {"name": "sulfate", "as_a_neutral_molecule": "H₂SO₄", "SMILES_without_its_movable_protons,_and_with_its_donors_numbered": "[O-:1]S([O-:2])(=[O:3])=[O:4]"}, "about": "An equilibrium in water at 25 °C and infinite dilution, of the sort that decides what wet etches, cleans and polishes dissolve and keep in solution. A complex here has one central atom, and is given in its lowest form found, with whatever number of bound waters that has. Ions and ligands are crossed to fill series, so many of these species would really precipitate, polymerise or react further, or form too slowly to be seen, and none of that is considered.", "series": ["Binding of SO₄²⁻, to give M(III) with 1 × sulfate, at a net charge of +1", "Binding of L, with a charge of −2, to give Cr(III) with 1 × L, at a net charge of +1", "Binding of SO₄²⁻, to give Cr(III) with n × sulfate, at a net charge of +3 − 2n"], "method": {"solvent": "There are two models of the water, both inside a continuum. The fuller one gives each solute 12 explicit outer waters, beyond any that are bound to its centre. The other has no outer waters. The continuum has no hydrogen bonds, and hydrates small or highly charged ions too weakly, so without outer waters a reaction that neutralises charge is often too favourable by many powers of ten.", "structures": "The learned potential OrbMol-v2, with a cheap continuum and corrections from DFT, searched the number of bound waters, the donors, the protons' places, the shape and the conformation. The lowest forms were then relaxed in B3LYP-D4 by PySCF, in C-PCM water with SMD's radii, with def2-SVP on H to F, def2-TZVP on heavier atoms (less the main groups' f functions), and diffuse functions on N, chalcogens and halogens. They were ranked by their free energy in ωB97M-V, the main method, less 8 kJ/mol for each bound water, which is our estimate of its gain from outer waters. The lowest was given outer waters, as were any close second and any likely form with one or two more bound waters, which may last only among outer ones. The lowest of those was then taken, by that method and the potential's vibrations, or by DFT's own where those were in doubt. It's used in every method. The model with no outer waters uses the form from which that cluster was begun, which needn't be its own lowest. Except under its clusters, a species is described below as it is with no outer waters.", "outer_waters": "The learned potential searched about 250 arrangements of the outer waters on that form, and B3LYP-D4 relaxed the whole of the likeliest cluster in which the solute keeps its protons and ligands. Its vibrations are from one-sided differences of DFT's forces, less the potential's estimate of their anharmonic error. A solute X has the chemical potential of X(H₂O)₁₂, less that of (H₂O)₁₂ at a twelfth of the liquid's concentration. One minimum so stands for the liquid's many arrangements. Bound waters may come off as it relaxes, which leaves more than 12 outer ones, and those further ones are subtracted at water's own chemical potential. The solute's conformation isn't searched again among the waters, so it may keep an inner hydrogen bond that they would really open. A free ligand, or an ion with only water's ligands, usually has the mean of two or three independent searches. Any CCSD(T) value with outer waters is ωB97M-V's, plus what CCSD(T) changes in the reaction without them, in which each proton is for this counted as H₃O⁺ less H₂O. There is none if a species has another form among the waters.", "free_energies": "All methods share the terms for nuclear motion: a rigid rotor with B3LYP-D4's unscaled harmonic vibrations, from differences of its forces, with Grimme's free-rotor entropy for modes under about 100 cm⁻¹. Small imaginary wavenumbers, which waters' nearly free turns often give, count as real. The terms include the spin's multiplicity and the symmetry number, which for a complex and its clusters is that of its donors on the nearest ideal polyhedron, halved if it's chiral and its ligand isn't. A linear complex has the whole molecule's, if that is larger. Other forms, conformers and orbital degeneracy aren't counted. Solutes are at 1 mol/L, and water is the pure liquid.", "energies": "Final energies are single points by PySCF, in the def2-TZVPD basis with density fitting, in SMD's continuum of water at 25 °C, with SMD18's radii for Br and I and at least 2 Å for each metal. Elements past Kr have def2's scalar-relativistic core potentials, and there is no other relativity, no spin–orbit coupling and no counterpoise correction. The second continuum is C-PCM, with 1.2 times the van der Waals radii (1.32 Å for H, and at least 2.4 Å for metals) and no surface tensions. The values in a vacuum are on the same structures. There most ions with two or more negative charges don't bind their last electrons, which only the basis holds in. Open shells are unrestricted. Several fillings of the centre's open shell were tried where its levels lie close.", "water": "With outer waters, a water molecule's chemical potential is the step from (H₂O)₁₂ to (H₂O)₁₃, by the means of about 16 searches of each. Without them, it's that of one molecule in the continuum, at 55.34 mol/L.", "properties": "Charges, spins and Wiberg's bond orders are of ωB97M-V's orbitals in SMD, in intrinsic atomic orbitals that are built on the free atoms' Hartree–Fock orbitals. The frontier levels are that calculation's too, where the lowest empty one is often a diffuse state, and the dipole is about the centre of mass.", "tests": "Of 464 species that were searched again with twice the starts, 13 came out over 14 kJ/mol lower with outer waters, which is 2.5 powers of ten in a constant, and 13 as much higher. The largest fall was 25 kJ/mol. Of 925 searches of outer waters on ions that had several, 1 ended over 25 kJ/mol above their middle one, or the lower of two. Such a stray is left out, but wouldn't be noticed in a complex with a ligand, which nearly always has only one. In 189 reactions with no outer waters, ωB97M-V/def2-QZVPPD was 2.9 kJ/mol from the main method on average (4.2% of their free energies' mean size). In 189 reactions with no outer waters, ωB97M-V by Psi4 was 0.9 kJ/mol from the main method on average (1.3% of their free energies' mean size).", "runs": "The runs below include those on rival forms, whose warnings needn't apply to the forms that are used."}, "doubts": ["Some of these results are doubtful; see the notes after them."], "results": [{"model": "with 12 outer waters", "equation": "[Cr(H₂O)₆]³⁺ + SO₄²⁻ ⇌ [Cr(SO₄)(H₂O)₅]⁺ + H₂O", "known_error": "Against 553 binding constants that were measured, or follow from measured constants, ωB97M-V's values with 12 outer waters were 2.5 powers of ten off on average (50% of their mean size), with a mean error of +1.8. The other methods' average misses were: PBE0-D3(BJ) 3.3, r²SCAN-D4 2.9, CCSD(T) 2.5 (on 131). Between like-charged cases that differ only in the ion or the ligand, the 2741 changes were off by 67% of their measured mean size, and 92% of the 1754 of a power of ten or more had the right sign. Within one oxidation state, the 2708 changes were off by 67% of their measured mean size, and 92% of the 1736 of a power of ten or more had the right sign. The check of ωB97M-V, whose marks were 2 powers of ten, 50% and 85%, was missed. For the 270 with a ligand that we class, like this one, as binding by one donor, the mean error was +0.3, with a standard deviation of 1.9. For the 22 with this case's charges, the mean error was +1.6, with a standard deviation of 1.7. For the 16 with this ion, the mean error was +0.8, with a standard deviation of 3.0. For the 24 with this ligand, the mean error was +0.9, with a standard deviation of 1.7.", "scatter": "Independent searches of one solute's outer waters scatter by about 6 kJ/mol, which here is a standard deviation of about 1.3 in the value.", "log₁₀ K of binding": {"ωB97M-V": 6.5, "PBE0-D3(BJ)": 7.8, "r²SCAN-D4": 7.0}, "agreement": "The 3 methods agree in sign, and span 1.3, or 20% of ωB97M-V's value. They share the structures and the model of the water, whose errors aren't in that spread."}, {"model": "with no outer waters", "equation": "[Cr(H₂O)₆]³⁺ + SO₄²⁻ ⇌ [Cr(SO₄)(H₂O)₅]⁺ + H₂O", "known_error": "Against 553 binding constants that were measured, or follow from measured constants, ωB97M-V's values with no outer waters were 9.3 powers of ten off on average (185% of their mean size), with a mean error of +9.3. The other methods' average misses were: PBE0-D3(BJ) 10.0, r²SCAN-D4 10.1, LC-ωPBE-D3(BJ) 10.4, CCSD(T) 9.1 (on 188). Between like-charged cases that differ only in the ion or the ligand, the 2741 changes were off by 121% of their measured mean size, and 93% of the 1754 of a power of ten or more had the right sign. Within one oxidation state, the 2708 changes were off by 120% of their measured mean size, and 93% of the 1736 of a power of ten or more had the right sign. The check of ωB97M-V, whose marks were 2 powers of ten, 50% and 85%, was missed. For the 270 with a ligand that we class, like this one, as binding by one donor, the mean error was +6.9, with a standard deviation of 5.1. For the 22 with this case's charges, the mean error was +14.4, with a standard deviation of 6.3. For the 16 with this ion, the mean error was +14.1, with a standard deviation of 9.2. For the 24 with this ligand, the mean error was +8.6, with a standard deviation of 3.5.", "log₁₀ K of binding": {"ωB97M-V": 18.6, "PBE0-D3(BJ)": 20.3, "r²SCAN-D4": 21.2, "LC-ωPBE-D3(BJ)": 18.9}, "agreement": "The 4 methods agree in sign, and span 2.6, or 14% of ωB97M-V's value. They share the structures and the model of the water, whose errors aren't in that spread.", "in_another_continuum": {"ωB97M-V in C-PCM": 30.6}}], "free_energy's_parts_kJ_per_mol": {"ωB97M-V energy in a vacuum": -2464.2, "ωB97M-V SMD solvation": 2343.3, "B3LYP-D4 nuclear motion, with spin and symmetry": 14.8, "total with no outer waters": -106.0, "ωB97M-V change to the model with outer waters": 68.8, "total with 12 outer waters": -37.2}, "species": [{"species": "[Cr(H₂O)₆]³⁺", "spin": "quartet", "spins_tried": ["quartet"], "ωB97M-V_⟨S²⟩": 3.763, "coordination_number": 6, "shape": "octahedral", "bonds_to_the_centre": [{"donor": "H₂O", "B3LYP-D4_lengths_Å": [1.988, 1.991, 1.991, 1.993, 1.995, 1.996], "ωB97M-V_bond_orders": [0.37, 0.37, 0.37, 0.37, 0.36, 0.36]}], "ωB97M-V_charges_e": {"Cr": 1.64, "H₂O, on average": 0.23}, "ωB97M-V_spin_on_the_centre": 2.94, "most_positive_proton": {"on": "O", "ωB97M-V_charge_e": 0.457, "B3LYP-D4_bond_length_Å": 0.974}, "ωB97M-V_levels_eV": {"highest filled": -12.449, "lowest empty": -0.584}, "ωB97M-V_dipole_D": 4.31, "ωB97M-V_SMD_solvation_energy_kJ_per_mol": -1988.0, "B3LYP-D4_zero_point_energy_kJ_per_mol": 400.4, "symmetry_number": 24, "searched": {"relaxations by the learned potential": 264, "constitutions ranked by DFT": 5, "forms that DFT began to relax": 3}, "its_clusters_with_outer_waters": [{"hydrogen_bonds_given_to_the_outer_waters": 12, "hydrogen_bonds_taken_from_them": 3, "ωB97M-V_charge_on_them_e": 1.01, "B3LYP-D4_bonds_to_the_centre_Å": {"H₂O": [1.98, 1.987, 1.99, 2.017, 2.017, 2.024]}, "ωB97M-V_chemical_potential_less_that_with_no_outer_waters_kJ_per_mol": -96.3}, {"hydrogen_bonds_given_to_the_outer_waters": 12, "hydrogen_bonds_taken_from_them": 2, "ωB97M-V_charge_on_them_e": 1.02, "B3LYP-D4_bonds_to_the_centre_Å": {"H₂O": [1.986, 1.995, 1.997, 2.0, 2.007, 2.009]}, "ωB97M-V_chemical_potential_less_that_with_no_outer_waters_kJ_per_mol": -104.4}, {"hydrogen_bonds_given_to_the_outer_waters": 12, "hydrogen_bonds_taken_from_them": 2, "ωB97M-V_charge_on_them_e": 1.03, "B3LYP-D4_bonds_to_the_centre_Å": {"H₂O": [1.986, 1.988, 1.999, 2.001, 2.006, 2.012]}, "ωB97M-V_chemical_potential_less_that_with_no_outer_waters_kJ_per_mol": -103.5}]}, {"species": "SO₄²⁻", "spin": "singlet", "ωB97M-V_most_negative_donor's_charge_e": -1.14, "ωB97M-V_levels_eV": {"highest filled": -9.054, "lowest empty": 1.174}, "ωB97M-V_dipole_D": 0.01, "ωB97M-V_SMD_solvation_energy_kJ_per_mol": -984.4, "B3LYP-D4_zero_point_energy_kJ_per_mol": 39.5, "symmetry_number": 12, "searched": {"relaxations by the learned potential": 176, "constitutions ranked by DFT": 1, "forms that DFT began to relax": 1}, "its_clusters_with_outer_waters": [{"hydrogen_bonds_given_to_the_outer_waters": 0, "hydrogen_bonds_taken_from_them": 10, "ωB97M-V_charge_on_them_e": -0.57, "ωB97M-V_chemical_potential_less_that_with_no_outer_waters_kJ_per_mol": -30.4}, {"hydrogen_bonds_given_to_the_outer_waters": 0, "hydrogen_bonds_taken_from_them": 9, "ωB97M-V_charge_on_them_e": -0.55, "ωB97M-V_chemical_potential_less_that_with_no_outer_waters_kJ_per_mol": -24.2}, {"hydrogen_bonds_given_to_the_outer_waters": 0, "hydrogen_bonds_taken_from_them": 10, "ωB97M-V_charge_on_them_e": -0.57, "ωB97M-V_chemical_potential_less_that_with_no_outer_waters_kJ_per_mol": -30.1}]}, {"species": "[Cr(SO₄)(H₂O)₅]⁺", "spin": "quartet", "spins_tried": ["quartet"], "ωB97M-V_⟨S²⟩": 3.765, "coordination_number": 6, "shape": "octahedral", "opposite_each_other": ["H₂O and H₂O", "H₂O and H₂O", "H₂O and sulfuryl O of SO₄"], "bonds_to_the_centre": [{"donor": "sulfuryl O of SO₄", "B3LYP-D4_lengths_Å": [1.924], "ωB97M-V_bond_orders": [0.51]}, {"donor": "H₂O", "B3LYP-D4_lengths_Å": [1.996, 1.999, 2.013, 2.024, 2.026], "ωB97M-V_bond_orders": [0.38, 0.38, 0.34, 0.33, 0.31]}], "ωB97M-V_charges_e": {"Cr": 1.58, "SO₄": -1.45, "H₂O, on average": 0.17}, "ωB97M-V_spin_on_the_centre": 2.92, "most_positive_proton": {"on": "O", "ωB97M-V_charge_e": 0.452, "B3LYP-D4_bond_length_Å": 0.974}, "ωB97M-V_levels_eV": {"highest filled": -10.387, "lowest empty": -0.097}, "ωB97M-V_dipole_D": 31.38, "ωB97M-V_SMD_solvation_energy_kJ_per_mol": -598.2, "B3LYP-D4_zero_point_energy_kJ_per_mol": 380.9, "symmetry_number": 4, "searched": {"relaxations by the learned potential": 660, "constitutions ranked by DFT": 32, "forms that DFT began to relax": 9}, "other_forms": [{"form": "[Cr(SO₄)(H₂O)₄]⁺", "spin": "quartet", "shape": "octahedral", "donors": {"sulfuryl O of SO₄": 2, "H₂O": 4}, "free_energy_above_it_with_no_outer_waters_kJ_per_mol": {"ωB97M-V": 5.9, "PBE0-D3(BJ)": 12.9, "r²SCAN-D4": 9.4, "LC-ωPBE-D3(BJ)": 9.7}}], "B3LYP-D4_harmonic_wavenumbers_cm⁻¹": "46 108 116 117 129 148 158 173 180 186 195 219 230 238 278 296 360 386 394 403 417 432 455 466 473 475 483 502 566 602 636 708 714 724 730 736 865 953 984 994 1089 1198 1580 1583 1586 1599 1601 3061 3088 3711 3714 3718 3754 3758 3787 3789 3791", "B3LYP-D4_atoms_Å": "Cr 0.000 0.000 0.000; O -1.031 -0.498 1.546; S -0.509 -1.185 2.837; O 0.123 -2.452 2.406; O -1.651 -1.388 3.708; O 0.500 -0.268 3.413; O 1.386 0.801 1.192; O 0.949 -1.759 0.025; O -0.891 1.816 -0.053; O -1.475 -0.685 -1.186; O 1.086 0.513 -1.632; H 1.244 0.504 2.142; H 2.315 0.627 0.961; H 0.732 -2.237 0.883; H 0.737 -2.366 -0.706; H -0.310 2.592 0.037; H -1.487 1.997 -0.801; H -2.044 -1.385 -0.819; H -1.236 -0.960 -2.090; H 0.692 1.152 -2.252; H 1.470 -0.201 -2.171", "its_clusters_with_outer_waters": [{"hydrogen_bonds_given_to_the_outer_waters": 8, "hydrogen_bonds_taken_from_them": 4, "ωB97M-V_charge_on_them_e": 0.6, "B3LYP-D4_bonds_to_the_centre_Å": {"sulfuryl O of SO₄": [1.972], "H₂O": [1.992, 1.995, 1.997, 2.003, 2.01]}, "ωB97M-V_chemical_potential_less_that_with_no_outer_waters_kJ_per_mol": -69.9}], "the_first_cluster's_B3LYP-D4_atoms_Å": "Cr 0.000 0.000 0.000; O -1.459 -0.153 1.318; S -1.358 -0.348 2.844; O -0.594 -1.612 3.057; O -2.714 -0.443 3.357; O -0.604 0.795 3.386; O 1.020 1.190 1.259; O 0.878 -1.602 0.794; O -0.864 1.639 -0.741; O -1.007 -1.151 -1.284; O 1.531 0.202 -1.276; H 0.539 1.257 2.121; H 1.944 0.834 1.492; H 0.426 -1.930 1.602; H 1.178 -2.362 0.222; H -0.245 2.249 -1.227; H -1.702 1.517 -1.281; H -1.688 -1.778 -0.897; H -0.463 -1.694 -1.917; H 1.382 0.092 -2.252; H 2.366 -0.297 -1.043; O -3.983 -0.289 0.100; H -3.185 -0.091 0.634; H -3.832 -1.229 -0.133; O 0.504 -2.556 -3.004; H 0.839 -1.792 -3.529; H 0.058 -3.149 -3.628; O 2.233 -1.554 3.789; H 2.501 -2.383 3.329; H 1.266 -1.508 3.658; O 1.086 3.093 -1.842; H 1.692 2.333 -1.791; H 1.029 3.305 -2.787; O -3.174 1.289 -1.965; H -3.097 0.760 -2.773; H -3.557 0.673 -1.285; O 3.322 0.169 1.912; H 2.986 -0.453 2.605; H 3.533 -0.393 1.136; O 3.655 -1.218 -0.534; H 3.273 -2.117 -0.658; H 4.465 -1.189 -1.066; O -2.832 -2.813 -0.323; H -2.513 -3.229 0.523; H -3.055 -3.546 -0.916; O -1.851 -3.844 1.977; H -2.530 -4.171 2.587; H -1.426 -3.090 2.446; O 1.947 -3.365 -0.854; H 1.961 -4.326 -0.732; H 1.473 -3.193 -1.705; O 1.255 -0.106 -3.937; H 0.545 0.405 -4.359; H 2.059 0.104 -4.439; O 3.121 -3.736 2.305; H 2.917 -3.507 1.384; H 2.660 -4.576 2.455"}], "notes_on_the_results": {"doubts": ["[Cr(SO₄)(H₂O)₅]⁺: In a cluster with outer waters: It has an imaginary wavenumber of 142i cm⁻¹, which was counted as real, so it may not be a minimum."]}, "run_times": ["a search by a learned potential (OrbMol-v2, with a cheap continuum), with single points by B3LYP-D4 in C-PCM water in PySCF, 3 runs (3 to 19 atoms): 18 to 192 s each on 8 vCPUs (AMD EPYC).", "relaxation of the likeliest forms by B3LYP-D4 in C-PCM water, in PySCF (19 atoms): 407 s on 8 vCPUs (AMD EPYC).", "a search by a learned potential (OrbMol-v2, with a cheap continuum), with single points and forces by B3LYP-D4 in C-PCM water in PySCF (19 atoms): 285 s on 8 vCPUs (AMD EPYC).", "relaxation of the likeliest forms by B3LYP-D4 in C-PCM water, in PySCF, 2 runs (3 to 5 atoms): 17 to 28 s each on 4 vCPUs (AMD EPYC).", "vibrations by B3LYP-D4 in C-PCM water, in PySCF, 2 runs (3 to 5 atoms): 5 to 33 s each on 4 vCPUs (AMD EPYC).", "def2-TZVPD single points in PySCF, in four functionals in SMD water, and in ωB97M-V also in C-PCM and a vacuum, 9 runs (3 to 21 atoms): 11 to 1,393 s each on 4 vCPUs (AMD EPYC).", "vibrations by B3LYP-D4 in C-PCM water, in PySCF, 3 runs (18 to 21 atoms): 349 to 819 s each on 16 vCPUs (AMD EPYC).", "a search of outer waters by a learned potential (OrbMol-v2, with a cheap continuum), 7 runs (41 to 57 atoms): 605 to 1,062 s each on 32 vCPUs (AMD EPYC, Intel Xeon).", "relaxation with outer waters by B3LYP-D4 in C-PCM water, in PySCF, 6 runs (41 to 55 atoms): 546 to 1,339 s each on 16 vCPUs (AMD EPYC, Intel Xeon).", "vibrations with outer waters by B3LYP-D4 in C-PCM water, in PySCF, 16 runs (41 to 57 atoms): 1,433 to 3,216 s each on 32 vCPUs (AMD EPYC, Intel Xeon).", "def2-TZVPD single points in PySCF, in three functionals in SMD water, 6 runs (41 to 55 atoms): 486 to 2,023 s each on 16 vCPUs (AMD EPYC, Intel Xeon).", "a search by a learned potential (OrbMol-v2, with a cheap continuum), with single points by B3LYP-D4 in C-PCM water in PySCF (21 atoms): 299 s on 16 vCPUs (AMD EPYC).", "relaxation of the likeliest forms by B3LYP-D4 in C-PCM water, in PySCF (21 atoms): 1,011 s on 16 vCPUs (AMD EPYC).", "a search by a learned potential (OrbMol-v2, with a cheap continuum), with single points and forces by B3LYP-D4 in C-PCM water in PySCF, 2 runs (21 atoms): 434 to 470 s each on 16 vCPUs (AMD EPYC).", "relaxation with outer waters by B3LYP-D4 in C-PCM water, in PySCF (57 atoms): 2,341 s on 32 vCPUs (Intel Xeon).", "def2-TZVPD single points in PySCF, in three functionals in SMD water (57 atoms): 1,222 s on 32 vCPUs (AMD EPYC)."]}